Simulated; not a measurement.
{"formula": "Sc4Ni2Cu", "space_group": "R-3m", "property": "orbital make-up of the electronic states", "method": {"name": "r²SCAN, with Löwdin's projections of the states", "program": "our DFT code", "known_error": "In our tests on 61 crystals, our DFT code and VASP agreed within 0.05 eV on a centre and 1 point on a share nine times in ten, but another choice of orbitals often changes a share by 10 to 60% of itself, and typically moves a centre by 0.1 eV, or by 0.3 for an early metal's d and 0.7 for a metal's p."}, "notes": ["Our DFT code projects the states on free atoms' orbitals, made orthogonal by Löwdin's method, and our own script averages over energy, so counts and shares are approximate.", "A shell's centre is the mean energy of the middle 80% of its filled states, over all its element's atoms, and its marks are the means around their 10% and 90% points. Its count includes its share of the bonds, so a formally empty shell has one too.", "Energies are from the Fermi level, and states are counted down to −12 eV, or −17 for Sc 3d. A shell may have gaps between its marks, so its centre is a mean and needn't be a level. Weight in a distant band can pull a mark far out, and the centre too.", "Densities of states are of both spins, and are converged to about 5%, except beside narrow peaks and in dips. Those at the Fermi level are averaged over about 0.1 eV, so beside a steep edge they take in its tail.", "The rest of the states lies in shells that aren't named, such as most elements' outer s, or in no orbital, as between the atoms. Most metals' empty p shells aren't projected on, so their neighbours' counts and shares take in part of that weight.", "The d shell of Sc is wide enough to take in part of the neighbours' states, so its weight in the filled states and at the Fermi level can be too high."], "values": {"filled_shells": {"Sc 3d": {"electrons_per_atom": 1.9, "centre_eV": -1.79, "lower_mark_eV": -3.8, "upper_mark_eV": -0.2}, "Ni 3d": {"electrons_per_atom": 8.9, "centre_eV": -2.2, "lower_mark_eV": -2.7, "upper_mark_eV": -1.7}, "Cu 3d": {"electrons_per_atom": 9.7, "centre_eV": -3.51, "lower_mark_eV": -3.9, "upper_mark_eV": -2.6}}, "states_at_the_fermi_level_per_eV_per_atom": 0.7, "mean_states_per_eV_per_atom_in_ranges_from_the_fermi_level": {"−1.5 to 0 eV": 0.57, "−0.3 to 0 eV": 0.82, "0 to 0.3 eV": 0.66, "0 to 1.5 eV": 1.06}, "shares_at_the_fermi_level_percent": {"Sc 3d": 59, "Ni 3d": 12, "Cu 3d": 3, "the rest": 25}, "states_at_the_fermi_level_per_eV_per_atom_of_its_element": {"Sc 3d": 0.73, "Ni 3d": 0.31, "Cu 3d": 0.16}}, "structure": {"cell": {"a": 4.478, "c": 21.468}, "sites": [["Sc", "6c", 0, 0, 0.1284], ["Sc", "6c", 0, 0, 0.3794], ["Ni", "6c", 0, 0, 0.2539], ["Cu", "3a", 0, 0, 0]], "relaxed_in": "r²SCAN", "starting_structure": "a calculated one from the Alexandria database"}, "ground_state": {"method": "r²SCAN", "program": "our DFT code", "energy_above_hull_meV_per_atom": 61, "magnetic_order": "none"}, "notes_on_the_results": {"notes": ["Within 1.5 eV of the Fermi level the density of states, per eV and atom and averaged over about 0.1 eV, is highest (1.80) at +0.80 eV. It stays above half of that from +0.63 to +1.38 eV. Within 1.5 eV of the Fermi level it is lowest (0.27) at −1.15 eV."]}, "run_times": {"this_property": ["Our DFT code, r²SCAN single point with density of states (7 atoms, 9×9×9 k-mesh, 17×17×17 k-mesh for the density of states): 21 s on 16 vCPUs (AMD EPYC)."]}}